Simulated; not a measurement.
{"formula": "La2CuN", "space_group": "Cmcm", "property": "Bader charges", "method": {"name": "r²SCAN, with Bader's analysis of the density", "program": "our DFT code", "known_error": "In our tests on over 100 crystals, our DFT code's and VASP's mean charges of an element differed by 0.01 e in the median, and by about 0.3 e at most, in perchlorates, where our DFT code's match a calculation with all the electrons."}, "notes": ["Sites are numbered by element in the order of the structure's list, and are given only where an element's atoms differ by 0.05 e or more.", "A Bader charge is not an oxidation state: in a salt it's usually smaller, and in an alloy it also counts how the atoms share the space.", "Our own script averages the atoms' charges, and gives any maximum of the density on a bond between two like atoms of a non-metal or metalloid to those atoms.", "Electrons between the atoms, as in an electride, count as an atom's unless the density has a maximum there."], "values": {"mean_charges_e": {"La": 1.4, "Cu": -0.96, "N": -1.83}, "charges_of_unlike_sites_e": {"La1": 1.2, "La2": 1.59}, "mean_basin_volumes_Å3": {"La": 23.4, "Cu": 21.8, "N": 17.0}}, "structure": {"cell": {"a": 3.838, "b": 22.851, "c": 3.903}, "sites": [["La", "4c", 0, 0.0855, 0.25], ["La", "4c", 0, 0.3023, 0.25], ["Cu", "4c", 0, 0.4675, 0.25], ["N", "4c", 0, 0.1952, 0.25]], "relaxed_in": "r²SCAN", "starting_structure": "a calculated one from the Alexandria database"}, "ground_state": {"method": "r²SCAN", "program": "our DFT code", "energy_above_hull_meV_per_atom": 47, "magnetic_order": "none"}, "run_times": {"this_property": ["Our DFT code, r²SCAN single point with Bader charges (8 atoms, 640 k-points): 47 s on 4 vCPUs (AMD EPYC)."]}}